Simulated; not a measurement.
{"formula": "MgMnGeO4", "space_group": "Pnma", "property": "magnetic ground state among collinear orders", "method": {"name": "r²SCAN+U (U = 1.7 eV on Mn)", "program": "dft", "known_error": "On oxides and halides with a U in our tests, it told rightly whether a magnet has a net moment or is an antiferromagnet in 158 of 184, missed measured ordered moments by 0.3 μB on average, and gave an order to 10 of 11 that really have none. Its competing phases and elements may have used any of our builds. Put on one zero, their energies agreed within 0.13 meV per atom in nine of ten, but about one magnetic run in fifty ended in another state."}, "notes": ["The moments are spins alone, and a site's is that within a sphere whose radius is about 0.4 of its atom's shortest bond.", "In our tests on oxides of divalent Mn or Ni, the gap in r²SCAN with a U was mostly too narrow, by up to 1.8 eV."], "caution": "Some of these results are doubtful; see the notes after them.", "structure": {"cell": {"a": 10.64, "b": 6.178, "c": 4.954}, "sites": [["Mg", "4a", 0, 0, 0], ["Mn", "4c", 0.2223, 0.25, 0.5103], ["Ge", "4c", 0.4102, 0.25, 0.0692], ["O", "4c", 0.058, 0.25, 0.2585], ["O", "4c", 0.4145, 0.25, 0.7194], ["O", "8d", 0.158, 0.5249, 0.7335]], "relaxed_in": "r²SCAN+U (U = 1.7 eV on Mn)", "starting_structure": "a calculated one from the Materials Project"}, "values": {"magnetic_order": "antiferromagnetic", "kind_of_order_is_decided_in_this_method": true, "net_moment_μB_per_formula_unit": 0.0, "site_moments_μB": {"Mn": [4.24, -4.24]}, "list_of_orders": [{"order": "the ground state's order (spins opposed in all of the Mn–Mn pairs at 4.00 Å, all at 5.65 Å and none at 5.83 Å)", "energy_meV_per_magnetic_atom": -14.5}, {"order": "spins opposed in all of the Mn–Mn pairs at 4.00 Å, none at 5.65 Å and all at 5.83 Å", "energy_meV_per_magnetic_atom": -12.6}, {"order": "spins opposed in half of the Mn–Mn pairs at 4.00 Å, half at 5.65 Å and none at 5.83 Å", "energy_meV_per_magnetic_atom": -8.1}, {"order": "spins opposed in half of the Mn–Mn pairs at 4.00 Å, half at 5.65 Å and half at 5.83 Å", "energy_meV_per_magnetic_atom": -8.1}, {"order": "parallel spins", "energy_meV_per_magnetic_atom": 0}]}, "ground_state": {"method": "r²SCAN+U", "program": "dft", "energy_above_hull_meV_per_atom": 4}, "notes_on_the_results": {"notes": ["By their coarse meshes of k-points, the list's energies can be several meV off.", "Spins are opposed in all of the Mn–Mn pairs at 4.00 Å and in none at 4.95 Å. The spins form alternating (010) layers, 3.1 Å apart.", "This is the lowest state found from 14 collinear starts. The list's distances and energies, per Mn, are from rougher runs with fewer k-points, on the structure relaxed from parallel spins. With the full k-points, and relaxed only where that promised a gain, this state lies 14.5 meV per Mn below parallel spins. Relaxing this order promised next to no gain, so its structure is the one to which the parallel start relaxed. The list leaves out further states, from −8.0 up."]}}